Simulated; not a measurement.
{"step": "SiH3CH3* → SiH2CH3* + H*", "covered_by": "Co*, 6 in the cell, or 5.4 a nm²", "face": "CoSi₂(111)", "about": "Part of a network of reactions for the thermal atomic layer deposition of CoSi2 on itself. The slab was cut from the crystal at rev-vdW-DF2's lattice (a = 5.349 Å), and is 10.7 Å thick, with its lowest 50% of atoms held and Si outermost. In rev-vdW-DF2 it had the lowest surface energy of 18 endings of 9 low-index faces that aren't polar, each in its smallest cell, at chemical potentials midway between those of the film's equilibria with its two neighbouring solids. In rev-vdW-DF2's tests of this slab with Cl, CO and an adatom, a finer k-mesh than the energies' moved an energy of adsorption by up to 0.02 eV (1.6%), a wider cell (where the site was the same) by 0.01 eV (1.2%), and more held layers by 0.09 eV (7.5%), where the percentages are of those energies' mean size.", "method": "Plane-wave PAW DFT in our DFT code. rev-vdW-DF2 made the structures and vibrations, from starts that learned potentials proposed, and r²SCAN+rVV10, optB88-vdW and RPBE are single points on those structures. optB88-vdW is close kin to rev-vdW-DF2, so their agreement shows little. RPBE has no dispersion, so it binds large fragments too weakly, to the slab and to each other. A star marks what is adsorbed. Energies are electronic, with no zero-point energy unless they say so. PET-MAD ran with D3 dispersion. The slab is Co36Si72, with its lowest 54 atoms held, in a cell of 1.12 nm² by 27.5 Å, with a dipole correction. Its k-mesh is 2×2 shifted for structures and 3×3 shifted for energies, which are extrapolated from a Gaussian smearing of 0.2 eV. Each energy had a search for lower electronic states. rev-vdW-DF2's also tested for a magnet, and the other methods have spin only where it found one. But r²SCAN+rVV10, which favours magnets, was tried with spin on this layer in any case. In a bond or a structure the slab's atoms are marked (s) and the layer's (l), and z is from the slab's highest atom under the layer alone. Atoms count as bonded within 1.22 times the sum of their covalent radii plus 0.1 Å, and hollows of different stacking aren't told apart. Wavenumbers are with the slab held still, so by the reduced mass the stretch of a bond to one of its atoms is too low, by up to about half where that atom is much the lighter. The layer is held still too, so the stretch of a heavy atom's bond to one of its light atoms can be several times too low. The layer serves as the surface. Its atoms stay near their places in the lowest arrangement found in which all touch the slab, and none of the slab's moves by over about 1.8 Å. Each energy is taken against that layer alone. Whatever the equation names is added to the whole layer. Whether such a layer would form, or last at a process's temperature, isn't tested here. Each reactant and product is at its lowest found, in a cell of its own with the whole layer.", "the_layer_alone_in_rev-vdW-DF2": {"copies_by_their_bonds": {"Co to 3 Co and 4 Si": 6}}, "search": "The learned potential PET-MAD began 18 scans and 40 guesses with the bonds half made, and refined the lowest. Another search began from a low pose of SiH3CH3* that DFT had relaxed. DFT tried only the lowest few paths, and a lower one may exist. Moves between sites are taken to be faster than the step.", "known_errors": ["Against 15 barriers of small molecules on Ru, Rh, Ir and NiAl, derived from measurements (three are those of functionals that match molecular beams, one of them RPBE), the mean absolute error was 0.41 eV (46% of the mean size) in rev-vdW-DF2, 0.50 (55%) in r²SCAN+rVV10, 0.35 (39%) in optB88-vdW and 0.16 (18%) in RPBE. On average rev-vdW-DF2 put the 7 from the gas 0.56 eV (77%) too low, the 5 splittings on the surface 0.29 eV (31%) too low and the 3 recombinations 0.28 eV (22%) too high. In rev-vdW-DF2, 29 differences between them of over 0.2 eV (0.87 on average) were 58% off, and 86% had the right sign. So rev-vdW-DF2 missed our pass mark (0.2 eV and 25%, with differences under 50% off and 85% right in sign). RPBE met it. Trends between faces are barely tested. No measured case had a halogen, a precursor or a large ligand, or was on Mo or a silicide.", "That check is of clean faces. Among spectators only two values were checked, water's binding among O on Ru and CO's barrier to burning among O on Rh (with 0.44 of a layer, against the measured 0.5), and the mean absolute error was 0.18 eV (20% of the mean size) in rev-vdW-DF2, 0.33 (37%) in r²SCAN+rVV10, 0.18 (21%) in optB88-vdW and 0.27 (30%) in RPBE. These are too few for a pass.", "A lower arrangement may exist. A fragment that is no step's reactant has seldom had such a start.", "Of 161 random states and tops on covered faces, a search twice as long from another seed found one lower by over 0.1 eV for 29 (18%), by 1.12 eV at most, and only a higher one for 25. It found one for 1 of the 2 that had none.", "In 14 random cases with no spin in the narrower cells, VASP's r²SCAN+rVV10 gave the saddles' heights over their two ends within 0.008 eV of this program's on average (1.0% of their mean size), and 0.04 eV at worst."], "outcome": "The top is a saddle that was converged on DFT's forces, with a negative curvature along its mode. DFT relaxations from its two sides gave the structures before and after it. Those could stop at 0.05 eV/Å, so either may be a shelf and no true minimum.", "top_above_the_reactants_eV": {"covered": {"rev-vdW-DF2": 0.0, "r²SCAN+rVV10": -0.04, "optB88-vdW": 0.02, "RPBE": 0.02, "range": "0.06 eV, of values near zero (0.06 eV without RPBE)"}, "clean": {"r²SCAN+rVV10": 0.24, "optB88-vdW": 0.5, "RPBE": 0.54}}, "top_above_the_free_molecule_eV": {"covered": {"rev-vdW-DF2": -1.81, "r²SCAN+rVV10": -1.77, "optB88-vdW": -1.74, "RPBE": -0.97, "range": "0.84 eV, 53% of their mean size (0.07 eV without RPBE)", "signs": "agree"}, "clean": {"r²SCAN+rVV10": -0.04, "optB88-vdW": 0.16, "RPBE": 0.68}}, "top_above_the_products_eV": {"covered": {"rev-vdW-DF2": 0.75, "r²SCAN+rVV10": 1.07, "optB88-vdW": 0.47, "RPBE": 0.64, "range": "0.60 eV, 82% of their mean size (0.60 eV without RPBE)"}, "clean": {"r²SCAN+rVV10": 1.47, "optB88-vdW": 1.29, "RPBE": 1.26}}, "reaction_energy_eV": {"covered": {"rev-vdW-DF2": -0.75, "r²SCAN+rVV10": -1.11, "optB88-vdW": -0.46, "RPBE": -0.62, "range": "0.65 eV, 88% of their mean size (0.65 eV without RPBE)", "signs": "agree"}, "clean": {"rev-vdW-DF2": -0.95, "r²SCAN+rVV10": -1.23, "optB88-vdW": -0.78, "RPBE": -0.72}}, "rise_of_the_top_from_the_clean_face_eV": {"r²SCAN+rVV10": -1.73, "optB88-vdW": -1.9, "RPBE": -1.64, "signs": "agree"}, "rates": {"about": "By transition-state theory, at kT/h over the highest in free energy of the top and the two sides, with no tunnelling, diffusion or count of equivalent paths. Where two fragments meet, a constant is per site, and is to be multiplied by both coverages. The adsorbate's atoms vibrate harmonically on a rigid slab, with imaginary modes and those under 50 cm⁻¹ raised to that, which understates the entropy of what is loosely bound. They leave out the layer's own vibrations and the entropy of its arrangements.", "°C": [200, 300, 400], "forward": {"rev-vdW-DF2_zero_point_change_to_the_top_eV": -0.01, "rev-vdW-DF2_prefactor_over_the_top_at_300_°C_per_s": "4.0e+12", "log10_rate_constant_per_s": {"rev-vdW-DF2": [12.7, 12.7, 12.7], "r²SCAN+rVV10": [13.0, 13.1, 13.0], "optB88-vdW": [12.5, 12.5, 12.6], "RPBE": [12.5, 12.5, 12.6], "range": [0.5, 0.6, 0.4], "range_without_RPBE": [0.5, 0.6, 0.4]}}, "backward": {"rev-vdW-DF2_zero_point_change_to_the_top_eV": -0.02, "rev-vdW-DF2_prefactor_over_the_top_at_300_°C_per_s": "9.0e+13", "log10_rate_constant_per_s": {"rev-vdW-DF2": [6.1, 7.6, 8.6], "r²SCAN+rVV10": [2.6, 4.8, 6.2], "optB88-vdW": [9.1, 10.0, 10.7], "RPBE": [7.3, 8.5, 9.4], "range": [6.5, 5.2, 4.5], "range_without_RPBE": [6.5, 5.2, 4.5]}}, "from_the_gas": {"about": "Of an ideal gas that is trapped at every collision, and then either leaves or takes this step, on 15 sites a nm².", "collisions_per_site_and_s_at_10_Pa": [12000.0, 11000.0, 10000.0], "log10_chance_per_collision": {"rev-vdW-DF2": [0.0, 0.0, 0.0], "r²SCAN+rVV10": [0.0, 0.0, 0.0], "optB88-vdW": [0.0, 0.0, 0.0], "RPBE": [0.0, 0.0, 0.0], "range": [0.0, 0.0, 0.0], "range_without_RPBE": [0.0, 0.0, 0.0]}}}, "in_rev-vdW-DF2": {"apart": {"SiH3CH3*": "Si to 2 Co and 1 Si; H to 1 Co (×2)", "SiH2CH3*": "C to 1 Co; H to 1 Co (×3); Si to 4 Co and 3 Si", "H*": "H to 1 Co and 1 Si"}, "along_the_path": {"before": {"eV_against_the_top_on_the_structures_mesh": 0.0, "parting_Si5–H6_Å": 1.91, "bonded": "Si to 2 Co and 1 Si; H to 1 Co (×2)"}, "top": {"eV_against_the_top_on_the_structures_mesh": 0.0, "parting_Si5–H6_Å": 2.18, "bonded": "Si to 2 Co and 1 Si; H to 1 Co (×2)"}, "after": {"eV_against_the_top_on_the_structures_mesh": -0.01, "parting_Si5–H6_Å": 2.52, "bonded": "Si to 2 Co and 1 Si; H to 1 Co (×2)"}}, "at_the_top": {"bonds_to_the_slab_Å": {"Si5–Co(l)": [2.3, 2.43], "Si5–Si(s)": [2.79], "H6–Co(l)": [1.51], "H7–Co(l)": [1.56]}, "own_bonds_Å": {"C1–H2": 1.12, "C1–H3": 1.1, "C1–H4": 1.1, "C1–Si5": 1.9, "Si5–H7": 1.73, "Si5–H8": 1.5}, "bader_charge_e": -0.04, "bader_charges_e": {"C1": -0.67, "H2": -0.05, "H3": 0.03, "H4": 0.03, "Si5": 1.95, "H6": -0.21, "H7": -0.47, "H8": -0.65}, "work_function_eV": {"the_layer_alone": 4.79, "with_it": 4.71}, "wavenumbers_cm-1": "38 65 127 131 169 222 280 332 429 630 672 739 748 823 993 1242 1320 1389 1718 1879 2098 2697 2961 3025", "structure_Å": "C1 0.00 0.00 2.91; H2 0.18 -0.90 2.26; H3 -0.99 -0.15 3.37; H4 0.77 -0.06 3.69; Si5 0.07 1.67 2.01; H6 -2.07 2.07 1.82; H7 1.80 1.72 1.95; H8 0.03 2.72 3.08; Si(s) 0.12 3.15 -0.35; Co(l) -1.56 1.90 0.41; Co(l) 1.87 1.96 0.41"}}, "notes": ["SiH3CH3* is bound differently on the clean face (no bond to the slab), so the two faces' values are of unlike states.", "Where a top lies below the reactants or the products, the barrier is only the rise to the higher of those."], "doubts": ["Some of these results are doubtful; see the notes after them."], "notes_on_the_results": {"doubts": ["SiH3CH3* has a moment in r²SCAN+rVV10 that differs from rev-vdW-DF2's by over 2 μB, so that energy may include the slab's own magnetism.", "In rev-vdW-DF2 4 of 5 starts of SiH3CH3* didn't stay as they were. The lowest of those became SiH2CH3* + H*, 0.57 eV below the given state, which may be short-lived.", "On PET-MAD 26 of 40 starts of SiH3CH3* broke up, so it may split as it lands. Its state is only the lowest that stayed whole.", "SiH2CH3* has a moment in r²SCAN+rVV10 that differs from rev-vdW-DF2's by over 2 μB, so that energy may include the slab's own magnetism.", "H* has a moment in r²SCAN+rVV10 that differs from rev-vdW-DF2's by over 2 μB, so that energy may include the slab's own magnetism.", "On a rigid slab the saddle has no imaginary mode, so its lowest one is left out of the rates.", "The top has a moment in r²SCAN+rVV10 that differs from rev-vdW-DF2's by over 2 μB, so that energy may include the slab's own magnetism.", "The layer alone has a moment in r²SCAN+rVV10 that differs from rev-vdW-DF2's by over 2 μB, so that energy may include the slab's own magnetism."]}, "run_times": ["a search for a fragment's layers with the learned potential PET-MAD (134 atoms): 1,951 s on 16 vCPUs (AMD EPYC).", "anneals by molecular dynamics, and relaxations with a learned potential, and not DFT (114 atoms): 98 s on one shared H100.", "relaxations with a learned potential, and not DFT (114 atoms): 1 s on one shared H100.", "rev-vdW-DF2 relaxation of a slab in our DFT code, 5 runs (114 atoms): 104 to 277 s each on 16 vCPUs (AMD EPYC, Intel Xeon).", "rev-vdW-DF2 single point on a slab in our DFT code, with a search for lower electronic states, 3 runs (114 to 122 atoms): 68 to 484 s each on 16 vCPUs (AMD EPYC, Intel Xeon).", "a search for a fragment's poses with the learned potential PET-MAD (122 atoms): 743 s on 16 vCPUs (Intel Xeon).", "a search for a step's saddles with the learned potential PET-MAD, 2 runs (122 atoms): 1,678 to 1,766 s each on 16 vCPUs (AMD EPYC, Intel Xeon).", "rev-vdW-DF2 search for a saddle and its ends in our DFT code, with the learned potential PET-MAD choosing the steps, 4 runs (122 atoms): 302 to 3,016 s each on 16 vCPUs (Intel Xeon).", "r²SCAN+rVV10 single point on a slab in our DFT code, with a search for lower electronic states, 2 runs (114 to 122 atoms): 173 to 201 s each on 16 vCPUs (AMD EPYC).", "optB88-vdW single point on a slab in our DFT code, with a search for lower electronic states, 2 runs (114 to 122 atoms): 67 to 317 s each on 16 vCPUs (AMD EPYC, Intel Xeon).", "RPBE single point on a slab in our DFT code, with a search for lower electronic states, 2 runs (114 to 122 atoms): 49 to 55 s each on 16 vCPUs (AMD EPYC).", "r²SCAN+rVV10 single point on a slab in our DFT code, with a search for lower electronic states, 2 runs (114 to 122 atoms): 503 to 871 s each on 32 vCPUs (Intel Xeon).", "rev-vdW-DF2 relaxation of a held top in our DFT code, with the learned potential PET-MAD choosing the steps (122 atoms): 78 s on 16 vCPUs (AMD EPYC).", "rev-vdW-DF2 force constants of an adsorbate by finite differences in our DFT code, 2 runs (122 atoms): 504 to 616 s each on 16 vCPUs (AMD EPYC, Intel Xeon)."]}